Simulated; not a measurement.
{"formula": "Ba2Pd2Ag15", "space_group": "R-3m", "property": "orbital make-up of the electronic states", "method": {"name": "r²SCAN, with Löwdin's projections of the states", "program": "our DFT code", "known_error": "In our tests on 61 crystals, our DFT code and VASP agreed within 0.05 eV on a centre and 1 point on a share nine times in ten, but another choice of orbitals often changes a share by 10 to 60% of itself, and typically moves a centre by 0.1 eV, or by 0.3 for an early metal's d and 0.7 for a metal's p."}, "notes": ["Our DFT code projects the states on free atoms' orbitals, made orthogonal by Löwdin's method, and our own script averages over energy, so counts and shares are approximate.", "A shell's centre is the mean energy of the middle 80% of its filled states, over all its element's atoms, and its marks are the means around their 10% and 90% points. Its count includes its share of the bonds, so a formally empty shell has one too.", "Energies are from the Fermi level, and states are counted down to −12 eV, or −17 for Ba 5p. A shell may have gaps between its marks, so its centre is a mean and needn't be a level. Weight in a distant band can pull a mark far out, and the centre too.", "Densities of states are of both spins, and are converged to about 5%, except beside narrow peaks and in dips. Those at the Fermi level are averaged over about 0.1 eV, so beside a steep edge they take in its tail.", "The empty d shell of Ba is projected on for the shares, and not for the counts.", "The d shell of Ba is wide enough to take in part of the neighbours' states, so its weight at the Fermi level can be too high.", "These states are calculated without spin–orbit coupling, which would split Ba 5p."], "caution": "Some of these results are doubtful; see the notes after them.", "values": {"filled_shells": {"Ba 5p": {"electrons_per_atom": 6.0, "centre_eV": -13.84, "lower_mark_eV": -13.9, "upper_mark_eV": -13.6}, "Pd 4d": {"electrons_per_atom": 9.6, "centre_eV": -1.99, "lower_mark_eV": -3.8, "upper_mark_eV": -1.1}, "Ag 4d": {"electrons_per_atom": 9.9, "centre_eV": -4.8, "lower_mark_eV": -6.1, "upper_mark_eV": -3.5}}, "states_at_the_fermi_level_per_eV_per_atom": 0.31, "mean_states_per_eV_per_atom_in_ranges_from_the_fermi_level": {"−1.5 to 0 eV": 0.41, "−0.3 to 0 eV": 0.32, "0 to 0.3 eV": 0.31, "0 to 1.5 eV": 0.39}, "shares_at_the_fermi_level_percent": {"Ba 5d": 18, "Ag 4d": 10, "Pd 4d": 8, "the rest": 64}, "states_at_the_fermi_level_per_eV_per_atom_of_its_element": {"Ba 5d": 0.54, "Pd 4d": 0.23, "Ag 4d": 0.04}}, "structure": {"cell": {"a": 9.737, "c": 14.035}, "sites": [["Ba", "6c", 0, 0, 0.333], ["Pd", "6c", 0, 0, 0.098], ["Ag", "9d", 0.5, 0, 0.5], ["Ag", "18f", 0.2881, 0, 0], ["Ag", "18h", 0.1652, 0.8348, 0.1796]], "relaxed_in": "r²SCAN", "starting_structure": "a calculated one from the Alexandria database"}, "ground_state": {"method": "r²SCAN", "program": "our DFT code", "energy_above_hull_meV_per_atom": 44, "magnetic_order": "none"}, "notes_on_the_results": {"notes": ["Within 1.5 eV of the Fermi level the density of states, per eV and atom and averaged over about 0.1 eV, is highest (0.71) at the lower end of that range. Within 1.5 eV of the Fermi level it is lowest (0.24) at +0.40 eV.", "The rest of the states lies in shells that aren't named, such as most elements' outer s, or in no orbital, as between the atoms. At the Fermi level it is so large that the named shells are a poor description. Most metals' empty p shells aren't projected on, so their neighbours' counts and shares take in part of that weight."]}, "run_times": {"this_property": ["Our DFT code, r²SCAN single point with density of states, 2 runs (19 atoms, 5×5×5 k-mesh, 9×9×9 k-mesh for the density of states): 82 to 86 s each on 16 vCPUs (Intel Xeon).", "Of these, the runs added for the analysis of the shells (methods run: r²SCAN) used 23 vCPU-minutes.", "Of these, the runs added for the analysis of the Fermi level (methods run: r²SCAN) used 22 vCPU-minutes.", "A calculation may also rest on runs that weren't added for it."]}}